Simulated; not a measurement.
{"formula": "HfTaPd6", "space_group": "P6_3/mmc", "property": "relaxed structure and formation energy", "method": {"name": "r²SCAN", "program": "dft", "known_error": "On alloys and other crystals with few anions or none in our tests, it missed measured formation enthalpies by 0.05 eV per atom and volumes by 1.5% on average. Its competing phases and elements may have used any of our builds. Put on one zero, their energies agreed within 0.13 meV per atom in nine of ten, but about one magnetic run in fifty ended in another state."}, "notes": ["A learned potential took the relaxation's first steps, and DFT finished it. No distortion of lower symmetry was looked for, except any that an order of spins or orbitals brings, so the crystal may be unstable against one.", "The values with spin–orbit coupling rest on a further run, with no atom moved. All the others leave it out.", "The hull is built from a list of measured and predicted phases of these elements, in the same method. Most of those were relaxed by a learned potential and then loosely by DFT, which in a few left the potential's cell as it was.", "In our tests the cohesive energies of 22 transition metals missed by 0.4 eV per atom on average, and a compound carries its elements' errors in proportion.", "The states at the Fermi level are averaged over about 0.1 eV.", "A label such as Pd1 counts that element's sites, in the structure's order.", "The formation energy is relative to hcp Hf, bcc Ta and fcc Pd (ferromagnetic in r²SCAN, unlike the real metal; the moments lower that metal by about 10 meV per Pd atom).", "Our list of phases has no other structure of this formula, so none was compared."], "structure": {"cell": {"a": 5.564, "c": 9.246}, "sites": [["Hf", "2c", "1/3", "2/3", 0.25], ["Ta", "2a", 0, 0, 0], ["Pd", "6g", 0.5, 0, 0], ["Pd", "6h", 0.8345, 0.669, 0.25]], "relaxed_in": "r²SCAN", "before_relaxation": {"source": "a calculated one, made by putting other elements into a structure from the Materials Project or the Crystallography Open Database and relaxing it with the learned potential PET-OMat", "space_group": "P6_3/mmc", "cell": {"a": 5.606, "c": 9.306}, "sites": [["Hf", "2c", "1/3", "2/3", 0.25], ["Ta", "2a", 0, 0, 0], ["Pd", "6g", 0.5, 0, 0], ["Pd", "6h", 0.8341, 0.6682, 0.25]]}}, "values": {"formation_energy_eV_per_atom": -0.652, "energy_above_hull_meV_per_atom": 29, "cohesive_energy_eV_per_atom": 5.52, "band_gap_eV": 0.0, "states_at_fermi_level_per_eV_per_atom": 0.3, "unenhanced_sommerfeld_coefficient_mJ_per_K2_per_mol_of_atoms": 0.72, "density_g_per_cm3": 13.37, "volume_Å3_per_atom": 15.49, "magnetic_order": "none", "formation_energy_with_spin_orbit_eV_per_atom": -0.653, "band_gap_with_spin_orbit_eV": 0.0, "states_at_fermi_level_with_spin_orbit_per_eV_per_atom": 0.31, "dimensions_of_bonding": 3, "is_polar": false, "nearest_neighbours_Å": {"Pd–Pd": 2.76, "Hf–Pd": 2.78, "Ta–Pd": 2.78}, "neighbours": {"Hf": "12 Pd (6 at 2.78 and 6 at 2.81 Å) [anticuboctahedron]", "Ta": "12 Pd (6 at 2.78 and 6 at 2.81 Å) [cuboctahedron]", "Pd1": "2 Ta at 2.78 Å, 8 Pd (4 at 2.78 and 4 at 2.82 Å) and 2 Hf at 2.81 Å [cuboctahedron]", "Pd2": "8 Pd (2 at 2.76, 2 at 2.80 and 4 at 2.82 Å), 2 Hf at 2.78 Å and 2 Ta at 2.81 Å [anticuboctahedron]"}, "shortest_distances_of_other_pairs_Å": {"Hf–Ta": 3.96}, "lowest_mixture_of_other_formulas": [{"formula": "HfPd3", "space_group": "P6_3/mmc", "share_of_atoms": 0.5, "formation_energy_eV_per_atom": -0.881, "structure_is_from": "the Materials Project"}, {"formula": "TaPd3", "space_group": "I4/mmm", "share_of_atoms": 0.5, "formation_energy_eV_per_atom": -0.481, "structure_is_from": "the Materials Project"}], "energy_above_that_mixture_meV_per_atom": 29}, "notes_on_the_results": {"notes": ["No lower state came from starting with parallel or opposed spins."]}, "run_times": {"relaxation_and_ground_state": ["The learned potential PET-MAD, first guess at the structure, which DFT may not use (16 atoms): 11 s on 4 vCPUs (Intel Xeon).", "r²SCAN single point, 10 runs: from 16 s (16 atoms, 48 k-points, spin-polarised) to 2.2 min (32 atoms, 96 k-points, spin-polarised, light settings) on 4 vCPUs, summing to 6.6 min.", "r²SCAN single point (32 atoms, 96 k-points, spin-polarised, light settings): 39 s on 16 vCPUs (AMD EPYC).", "r²SCAN relaxation (16 atoms, 196 k-points, 4 steps): 38 s on 4 vCPUs (Intel Xeon 6975P-C).", "r²SCAN single point with band energies (16 atoms, 245 k-points, bands at 90 k-points): 32 s on 4 vCPUs (AMD EPYC).", "r²SCAN single point with density of states (16 atoms, 108 k-points, 864-point k-mesh for the density of states): 33 s on 4 vCPUs (Intel Xeon 6975P-C).", "r²SCAN+SOC single point with density of states (16 atoms, 108 k-points, 864-point k-mesh for the density of states): 40 s on 16 vCPUs (AMD EPYC).", "Together these used 55 vCPU-minutes."]}}